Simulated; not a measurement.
{"formula": "Zn3GaB6PO12", "space_group": "R3m", "property": "infrared spectrum", "method": {"name": "r²SCAN, from the harmonic vibrations at Γ and the Born charges", "program": "dft", "known_error": "In our tests of r²SCAN on 200 measured infrared and Raman lines of 41 crystals, half of the frequencies were within 1.6% and nine in ten within 7%, soft ones worst, but no intensity was compared with a measurement."}, "notes": ["By symmetry, the optical modes are 13A1 + 22E, seen in both Raman and infrared spectra; and 9A2, seen in neither.", "Only a few kinds of bond are examined in naming a mode's motion, so it may also stretch others.", "The lines are at their harmonic, transverse frequencies. Stability away from Γ wasn't calculated. Intensities are areas, averaged over directions and for a mole of the formula as it's written. A relative one has the largest as 100, and is null where symmetry forbids the line. Brackets give the direction of the field that is absorbed. Only the main shares of the kinetic energy are given.", "The remaining notes are on the crystal's structure and ground state.", "The gap in r²SCAN is typically 20 to 30% too narrow, by our tests."], "values": {"infrared_active_lines": 35, "strongest_line_cm-1": 920, "its_intensity_km_per_mol": 4328, "total_intensity_km_per_mol": 21325, "highest_polar_longitudinal_frequency_cm-1": 1171, "lines": [{"frequency_cm-1": 138, "symmetry": "A2", "relative_intensity": null, "raman_active": false, "kinetic_energy": "Zn 87%"}, {"frequency_cm-1": 141, "symmetry": "E (⊥ c)", "relative_intensity": 0, "raman_active": true, "kinetic_energy": "Zn 82%"}, {"frequency_cm-1": 148, "symmetry": "E (⊥ c)", "relative_intensity": 0, "raman_active": true, "kinetic_energy": "Zn 52%, Ga 29%"}, {"frequency_cm-1": 155, "symmetry": "A1 (∥ c)", "relative_intensity": 0, "raman_active": true, "kinetic_energy": "Zn 50%, Ga 30%"}, {"frequency_cm-1": 178, "symmetry": "E (⊥ c)", "relative_intensity": 1, "raman_active": true, "kinetic_energy": "Zn 70%, Ga 21%"}, {"frequency_cm-1": 196, "symmetry": "E (⊥ c)", "relative_intensity": 12, "raman_active": true, "kinetic_energy": "O 62%, Zn 17%"}, {"frequency_cm-1": 211, "symmetry": "A1 (∥ c)", "relative_intensity": 6, "raman_active": true, "kinetic_energy": "O 55%, Zn 31%"}, {"frequency_cm-1": 245, "symmetry": "A1 (∥ c)", "relative_intensity": 1, "raman_active": true, "kinetic_energy": "Zn 47%, Ga 30%, O 18%"}, {"frequency_cm-1": 259, "symmetry": "A1 (∥ c)", "relative_intensity": 1, "raman_active": true, "kinetic_energy": "O 72%, Zn 21%"}, {"frequency_cm-1": 272, "symmetry": "E (⊥ c)", "relative_intensity": 5, "raman_active": true, "kinetic_energy": "O 72%"}, {"frequency_cm-1": 295, "symmetry": "A2", "relative_intensity": null, "raman_active": false, "kinetic_energy": "O 85%"}, {"frequency_cm-1": 303, "symmetry": "E (⊥ c)", "relative_intensity": 0, "raman_active": true, "kinetic_energy": "O 84%"}, {"frequency_cm-1": 405, "symmetry": "E (⊥ c)", "relative_intensity": 3, "raman_active": true, "kinetic_energy": "P 68%, Zn 19%"}, {"frequency_cm-1": 406, "symmetry": "A1 (∥ c)", "relative_intensity": 0, "raman_active": true, "kinetic_energy": "O 90%"}, {"frequency_cm-1": 410, "symmetry": "E (⊥ c)", "relative_intensity": 0, "raman_active": true, "kinetic_energy": "O 81%"}, {"frequency_cm-1": 412, "symmetry": "A2", "relative_intensity": null, "raman_active": false, "kinetic_energy": "O 64%, B 35%"}, {"frequency_cm-1": 426, "symmetry": "A2", "relative_intensity": null, "raman_active": false, "kinetic_energy": "O 73%, B 24%"}, {"frequency_cm-1": 437, "symmetry": "A1 (∥ c)", "relative_intensity": 4, "raman_active": true, "kinetic_energy": "P 73%, Ga 19%"}, {"frequency_cm-1": 440, "symmetry": "E (⊥ c)", "relative_intensity": 0, "raman_active": true, "kinetic_energy": "O 80%, B 15%"}, {"frequency_cm-1": 452, "symmetry": "A1 (∥ c)", "relative_intensity": 0, "raman_active": true, "kinetic_energy": "O 88%"}, {"frequency_cm-1": 458, "symmetry": "E (⊥ c)", "relative_intensity": 1, "raman_active": true, "kinetic_energy": "O 84%"}, {"frequency_cm-1": 611, "symmetry": "E (⊥ c)", "relative_intensity": 7, "raman_active": true, "kinetic_energy": "O 78%, B 20%"}, {"frequency_cm-1": 649, "symmetry": "A1 (∥ c)", "relative_intensity": 6, "raman_active": true, "kinetic_energy": "O 82%, B 16%"}, {"frequency_cm-1": 654, "symmetry": "E (⊥ c)", "relative_intensity": 4, "raman_active": true, "kinetic_energy": "O 54%, B 45%"}, {"frequency_cm-1": 666, "symmetry": "A2", "relative_intensity": null, "raman_active": false, "kinetic_energy": "O 59%, B 41%"}, {"frequency_cm-1": 689, "symmetry": "A1 (∥ c)", "relative_intensity": 15, "raman_active": true, "kinetic_energy": "O 68%, B 31%"}, {"frequency_cm-1": 695, "symmetry": "E (⊥ c)", "relative_intensity": 14, "raman_active": true, "kinetic_energy": "O 82%, B 17%"}, {"frequency_cm-1": 698, "symmetry": "A1 (∥ c)", "relative_intensity": 1, "raman_active": true, "kinetic_energy": "O 95%"}, {"frequency_cm-1": 718, "symmetry": "E (⊥ c)", "relative_intensity": 34, "raman_active": true, "kinetic_energy": "O 80%, B 19%"}, {"frequency_cm-1": 774, "symmetry": "A2", "relative_intensity": null, "raman_active": false, "kinetic_energy": "O 51%, B 49%", "motion": "stretches B–O"}, {"frequency_cm-1": 779, "symmetry": "E (⊥ c)", "relative_intensity": 10, "raman_active": true, "kinetic_energy": "O 63%, B 37%"}, {"frequency_cm-1": 812, "symmetry": "E (⊥ c)", "relative_intensity": 41, "raman_active": true, "kinetic_energy": "O 66%, B 34%", "motion": "stretches B–O"}, {"frequency_cm-1": 814, "symmetry": "A2", "relative_intensity": null, "raman_active": false, "kinetic_energy": "O 58%, B 41%", "motion": "stretches B–O"}, {"frequency_cm-1": 835, "symmetry": "E (⊥ c)", "relative_intensity": 71, "raman_active": true, "kinetic_energy": "B 53%, O 46%", "motion": "stretches B–O"}, {"frequency_cm-1": 916, "symmetry": "A2", "relative_intensity": null, "raman_active": false, "kinetic_energy": "B 51%, O 49%", "motion": "stretches B–O"}, {"frequency_cm-1": 920, "symmetry": "A1 (∥ c)", "relative_intensity": 100, "raman_active": true, "kinetic_energy": "B 52%, O 48%", "motion": "stretches B–O"}, {"frequency_cm-1": 925, "symmetry": "E (⊥ c)", "relative_intensity": 59, "raman_active": true, "kinetic_energy": "O 52%, B 48%", "motion": "stretches B–O"}, {"frequency_cm-1": 967, "symmetry": "A1 (∥ c)", "relative_intensity": 0, "raman_active": true, "kinetic_energy": "B 78%, O 22%", "motion": "stretches B–O"}, {"frequency_cm-1": 1013, "symmetry": "E (⊥ c)", "relative_intensity": 34, "raman_active": true, "kinetic_energy": "B 78%, O 21%", "motion": "stretches B–O"}, {"frequency_cm-1": 1042, "symmetry": "E (⊥ c)", "relative_intensity": 13, "raman_active": true, "kinetic_energy": "B 77%, O 23%", "motion": "stretches B–O"}, {"frequency_cm-1": 1064, "symmetry": "A1 (∥ c)", "relative_intensity": 32, "raman_active": true, "kinetic_energy": "B 85%", "motion": "stretches B–O"}, {"frequency_cm-1": 1072, "symmetry": "A2", "relative_intensity": null, "raman_active": false, "kinetic_energy": "O 51%, B 49%", "motion": "stretches B–O"}, {"frequency_cm-1": 1083, "symmetry": "E (⊥ c)", "relative_intensity": 8, "raman_active": true, "kinetic_energy": "O 51%, B 48%", "motion": "stretches B–O"}, {"frequency_cm-1": 1097, "symmetry": "E (⊥ c)", "relative_intensity": 8, "raman_active": true, "kinetic_energy": "B 51%, O 49%", "motion": "stretches B–O"}]}, "structure": {"cell": {"a": 10.799, "c": 6.58}, "sites": [["Zn", "9b", 0.1115, 0.8885, 0], ["Ga", "3a", 0, 0, 0.4594], ["B", "18c", 0.0835, 0.4147, 0.2781], ["P", "3a", 0, 0, 0.1196], ["O", "9b", 0.0917, 0.9083, 0.5885], ["O", "9b", 0.1906, 0.8094, 0.1999], ["O", "18c", 0.0501, 0.3821, 0.494]], "relaxed_in": "r²SCAN", "starting_structure": "a calculated one from the Materials Project"}, "ground_state": {"method": "r²SCAN", "program": "dft", "energy_above_hull_meV_per_atom": 0, "magnetic_order": "none"}, "notes_on_the_results": {"notes": ["The Born charges, as means over directions and each element's atoms, are 1.98 for Zn, 2.76 for Ga, 2.63 for B, −0.97 for P and −1.96 for O. A line's dipole needn't follow from the mean Born charges, since their principal values run from −2.63 to −1.22 for O."]}, "run_times": {"this_property": ["r²SCAN DFPT Γ-point phonons, permittivity and Born charges with their ground state (23 atoms, 54 k-points, further k-points of its own for the field's response): 33 s on 16 vCPUs (AMD EPYC)."]}}